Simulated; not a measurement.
{"formula": "Ca4LaO(BO3)3", "space_group": "Cm", "property": "the elastic constants, and the bulk, shear and Young's moduli", "method": {"name": "small strains, starting from the crystal as relaxed in RPBE", "program": "our DFT code", "run_in": "RPBE", "as_run": ["Our DFT code strained the relaxed crystal, in RPBE."], "in_general": "The cell is strained slightly along each independent direction, its atoms are relaxed, and the elastic constants are read from the stresses, in the ground state's own method and magnetic order. The moduli are Hill's means for a dense polycrystal at 0 K. They say how a perfect crystal gives at first, and nothing of when it yields or breaks. Our DFT code, VASP or ABINIT gives the forces and stresses, and our own scripts fit the constants to them. Outside our DFT code they also relax the atoms, and they correct VASP's stress for its cutoff."}, "notes": ["Our DFT code strained the relaxed crystal, in RPBE."], "caution": "Some of these results are doubtful; see the notes after them.", "values": {"bulk_modulus_in_GPa": null, "shear_modulus_in_GPa": null, "Young's_modulus_in_GPa": null}, "structure": {"cell": {"a": 8.3, "b": 16.426, "c": 3.7, "beta": 101.56}, "sites": [["Ca", "4b", 0, 0.1144, 0], ["Ca", "4b", 0.1268, 0.32, 0.3398], ["La", "2a", 0.3538, 0, 0.671], ["B", "2a", 0.7393, 0, 0.3774], ["B", "4b", 0.3091, 0.1968, 0.7535], ["O", "2a", 0.1776, 0, 0.0871], ["O", "2a", 0.567, 0, 0.2889], ["O", "4b", 0.1568, 0.17, 0.5579], ["O", "4b", 0.3189, 0.272, 0.9301], ["O", "4b", 0.3235, 0.4261, 0.4213], ["O", "4b", 0.45, 0.1487, 0.7664]], "relaxed_in": "RPBE", "starting_structure": "a measured one from the Crystallography Open Database"}, "notes_on_the_results": {"notes": ["Stiffness: a strain of about 1% moves atoms by up to 0.17 Å, too far for the stresses to be taken as linear in it, so there are no reliable elastic constants. The crystal is very soft along that motion, or unstable. Atoms of the site O3 move furthest, one of them roughly along [1−10], under the strain ε₅ = −1.5%, ε₆ = +1.5% (x along a and y in the plane of a and b).", "A linear fit to the stresses all the same gives, in GPa, C₁₁ = 136, C₁₂ = 51.7, C₁₃ = 61.4, C₂₂ = 137, C₂₃ = 52.9, C₃₃ = 136, C₄₄ = 29.5, C₅₅ = 34.6, C₆₆ = 33.0, C₁₅ = 4.0, C₂₅ = 5.2, C₃₅ = 4.7, C₄₆ = 9.4 (atoms relaxed under strains of about 1%, x along a and y in the plane of a and b). Hill's mean of those gives a bulk modulus of 82.1 GPa and a shear modulus of 34.6 GPa. These numbers may be far off, and don't count as results."]}, "run_times": {"this_calculation": ["Our DFT code, RPBE relaxation in a fixed cell for the elastic constants, 8 runs (18 atoms, 81 k-points): from 10 s (5 steps) to 31 s (7 steps) on 16 vCPUs, summing to 2.4 min."]}}